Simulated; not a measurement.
{"formula": "La2Pd5P2", "space_group": "P4/mmm", "property": "plasma frequency and Fermi velocity", "method": {"name": "r²SCAN", "program": "The DFT code and BoltzTraP2 26.3.1", "known_error": "In our tests on 28 metals, its plasma frequencies missed the measured ones by 13% in the median and were mostly too high, most of all in the magnets Fe and FeSn, at 1.7 and 2.6 times the measured."}, "notes": ["BoltzTraP2 interpolated the bands from 312 irreducible k-points. The sums over the Fermi surface are at 300 K, without spin–orbit coupling. The plasma frequency is Drude's, unscreened. All electrons are taken to have one mean free path λ, which isn't calculated. Correlations that make electrons heavier are left out."], "structure": {"cell": {"a": 4.245, "c": 9.071}, "sites": [["La", "1a", 0, 0, 0], ["La", "1b", 0, 0, 0.5], ["Pd", "1c", 0.5, 0.5, 0], ["Pd", "4i", 0, 0.5, 0.236], ["P", "2h", 0.5, 0.5, 0.3687]], "relaxed_in": "r²SCAN", "starting_structure": "a calculated one from the Alexandria database"}, "values": {"plasma_frequency_eV": 2.48, "rms_fermi_velocity_1e5_m_per_s": 4.44, "resistivity_times_mean_free_path_1e-16_ohm_m2": 39.6, "lowest_plasma_frequency_eV": 2.45, "highest_plasma_frequency_eV": 2.55, "resistivity_times_mean_free_path_along_best_axis_1e-16_ohm_m2": 38.0, "resistivity_times_mean_free_path_along_worst_axis_1e-16_ohm_m2": 43.1}, "ground_state": {"method": "r²SCAN", "program": "dft", "energy_above_hull_meV_per_atom": 97, "magnetic_order": "none"}, "notes_on_the_results": {"notes": ["The plasma frequency is 2.45 eV in the ab plane and 2.55 along c, with a root mean square of 2.48. On their own k-mesh, these sums have 0.22 states per eV and atom at the Fermi level.", "The resistivity times λ is 38.0 × 10⁻¹⁶ Ω m² in the ab plane and 43.1 along c, with a harmonic mean of 39.6."]}, "run_times": {"this_property": ["r²SCAN single point with band energies, 2 runs (9 atoms, 294 k-points): 17 s (bands at 56 k-points) and 23 s (bands at 126 k-points) on 4 vCPUs (AMD EPYC).", "r²SCAN single point with band energies, 3 runs (9 atoms, 294 k-points): from 12 s (bands at 312 k-points) to 14 s (bands at 320 k-points) on 16 vCPUs (AMD EPYC), summing to 39 s.", "BoltzTraP2, band interpolation and Boltzmann transport, 3 runs (9 atoms, 4 bands): from 3 s (56 irreducible k-points) to 4 s (312 irreducible k-points) on 4 vCPUs (Intel Xeon), summing to 11 s.", "Together these used 14 vCPU-minutes."]}}